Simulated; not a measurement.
{"formula": "K2Sc2NpS6", "space_group": "C2/m", "property": "Mössbauer parameters", "of": {"nucleus": "237Np"}, "method": {"name": "r²SCAN+rVV10", "program": "dft", "known_error": "In our tests its isomer shifts missed 6 measured ones by 6 mm/s on average, of a range of 92."}, "notes": ["The parameters are for atoms at rest. They are calculated with harder PAW data than usual. Velocities are for the γ ray of 59.54 keV. The coupling is eQVzz, for the ground level's tabulated quadrupole moment Q of +3886 mb (Stone, IAEA, INDC(NDS)-0833, 2021).", "The isomer shift is against NpAl₂, from the density at the nucleus by a straight line that is fitted to the measured shifts of 6 sites. So few sites, of which only one is in a metal, make the known error itself unsure. The one of Np(VI) was missed by 16 mm/s when it was left out of the fit. We haven't compared this nucleus's calculated couplings with measured ones.", "Spin–orbit coupling is left out, which can move the gradients at and beside Np. In our tests it moved some heavy elements' by next to nothing, and Bi's in Bi₂Se₃ by over half.", "The gradients are those of the magnetic state, whose order, uneven filling of the orbitals or slight distortion can give a site a gradient or an asymmetry that the structure's symmetry forbids.", "The remaining notes are on the crystal's structure and ground state.", "A partly filled 5f shell has several states in r²SCAN, and a calculation can end in one that is up to 0.1 eV per atom above the lowest, with another gap and another ranking of the magnetic orders.", "The ground state's moments on neptunium are the spins alone, without the orbital moments that spin–orbit coupling brings. The real moments on neptunium, and their order, may be quite different, or they may vanish.", "r²SCAN puts the filled 5f levels of neptunium too high and the empty ones too low, so the real gap may be much wider than r²SCAN's.", "With spin–orbit coupling a gap in r²SCAN+rVV10 is usually too narrow, so it needn't be nearer the real one than the gap without.", "r²SCAN+rVV10 can choose the wrong magnetic order, or give one to a crystal that really has none."], "values": {"sites": {"Np": {"isomer_shift_mm_per_s": -5, "quadrupole_coupling_mm_per_s": null}}}, "structure": {"cell": {"a": 6.621, "b": 11.535, "c": 7.713, "beta": 106.64}, "sites": [["K", "4g", 0, 0.1661, 0], ["Sc", "4h", 0, 0.3333, 0.5], ["Np", "2c", 0, 0, 0.5], ["S", "4i", 0.2787, 0, 0.3065], ["S", "8j", 0.2346, 0.1716, 0.6928]], "relaxed_in": "r²SCAN+rVV10", "starting_structure": "a calculated one from the Alexandria database"}, "ground_state": {"method": "r²SCAN+rVV10", "program": "dft", "energy_above_hull_meV_per_atom": 3, "magnetic_order": "antiferromagnetic"}, "notes_on_the_results": {"notes": ["At Np the calculation gives a quadrupole coupling eQVzz of +32.08 mm/s, from Vzz = +16.4 at 56° to its shortest bond (to S) and η = 0.04, with Vzz in 10²¹ V/m².", "No quadrupole coupling is given as a value, since the f shell may be partly filled, and this calculation can't be relied on for which of its orbitals are filled.", "No hyperfine field is given, since at Np it usually comes mostly from the 5f electrons' orbital moment, which needs spin–orbit coupling."]}, "run_times": {"this_property": ["r²SCAN+rVV10 single point with electric field gradients (22 atoms, 90 k-points, spin-polarised, 800 eV cutoff): 22 min on 32 vCPUs (Intel Xeon)."]}}